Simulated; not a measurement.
{"formula": "Zr3ZnC", "space_group": "Cmmm", "property": "plasma frequency and Fermi velocity", "method": {"name": "r²SCAN", "program": "The DFT code and BoltzTraP2 26.3.1", "known_error": "In our tests on 28 metals, its plasma frequencies missed the measured ones by 13% in the median and were mostly too high, most of all in the magnets Fe and FeSn, at 1.7 and 2.6 times the measured."}, "notes": ["BoltzTraP2 interpolated the bands from 498 irreducible k-points. The sums over the Fermi surface are at 300 K, without spin–orbit coupling. The plasma frequency is Drude's, unscreened. All electrons are taken to have one mean free path λ, which isn't calculated. Correlations that make electrons heavier are left out."], "caution": "The crystal's structure or ground state is in some doubt; see the notes after the results.", "structure": {"cell": {"a": 8.91, "b": 12.206, "c": 3.352}, "sites": [["Zr", "4i", 0, 0.3049, 0], ["Zr", "8q", 0.194, 0.1312, 0.5], ["Zn", "2a", 0, 0, 0], ["Zn", "2c", 0.5, 0, 0.5], ["C", "4e", 0.25, 0.25, 0]], "relaxed_in": "r²SCAN", "starting_structure": "a calculated one from the Alexandria database"}, "values": {"plasma_frequency_eV": 3.1, "rms_fermi_velocity_1e5_m_per_s": 3.53, "resistivity_times_mean_free_path_1e-16_ohm_m2": 19.6, "lowest_plasma_frequency_eV": 2.01, "highest_plasma_frequency_eV": 4.39, "resistivity_times_mean_free_path_along_best_axis_1e-16_ohm_m2": 10.7, "resistivity_times_mean_free_path_along_worst_axis_1e-16_ohm_m2": 39.5}, "ground_state": {"method": "r²SCAN", "program": "dft", "energy_above_hull_meV_per_atom": 82, "magnetic_order": "none"}, "notes_on_the_results": {"notes": ["The plasma frequency is 4.39 eV along c, 2.37 along a and 2.01 along b, with a root mean square of 3.10. On their own k-mesh, these sums have 0.54 states per eV and atom at the Fermi level.", "The resistivity times λ is 10.7 × 10⁻¹⁶ Ω m² along c, 29.1 along a and 39.5 along b, with a harmonic mean of 19.6.", "The remaining notes are on the crystal's structure and ground state.", "The crystal lies 82 meV per atom above another structure of this formula, one from Alexandria in space group Cmcm."]}, "run_times": {"this_property": ["r²SCAN single point with band energies, 5 runs (10 atoms, 288 k-points): from 12 s (bands at 78 k-points) to 22 s (bands at 320 k-points) on 16 vCPUs, summing to 80 s.", "BoltzTraP2, band interpolation and Boltzmann transport, 3 runs (10 atoms, 7 bands): from 2 s (78 irreducible k-points) to 3 s (498 irreducible k-points) on 4 vCPUs (Intel Xeon), summing to 7 s.", "Together these used 22 vCPU-minutes."]}}